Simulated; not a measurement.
{"formula": "TbZnSn", "space_group": "P6_3/mmc", "property": "surface energy and work function", "of": {"face": "(0 0 0 1)", "terminations": ["Tb, with Zn at 1.43 Å beneath it as cut", "Zn, with Sn at 0.75 Å beneath it as cut"]}, "method": {"name": "r²SCAN on a slab", "program": "our DFT code", "known_error": "In our r²SCAN tests, work functions were 0.2 eV too low on average and up to 0.7 (37 faces of 16 crystals), and five elements' mean surface energies within 21% of measurement; compounds' are untested."}, "notes": ["The surface stress is rough: in our test on one face of a metal, it went from 0.8 to 1.9 N/m with the mesh and the thickness.", "The cut breaks 17.4 Tb–Sn (3.37 Å), 17.4 Tb–Zn (2.95 Å) and 5.8 Zn–Zn (2.86 Å) bonds per nm², for the two new faces together.", "The slab's two sides differ, so its energy and stress are their means, and any pair of numbers is in the order of the terminations.", "The slab is bare and stoichiometric. A learned potential (PET-OMat) chose its cut and starting positions, from which r²SCAN relaxed it, with its middle held. A reconstruction may have been missed, and no other thickness was tried.", "The values leave out spin–orbit coupling.", "The remaining notes are on the crystal's structure and ground state.", "Tb is calculated as trivalent, with its 4f electrons held in the core, so their moment and levels are left out. Its PAW file is pslibrary's, regenerated with an added f projector that was set by agreement with VASP.", "The ground state's values with spin–orbit coupling are our DFT code's without it, plus the changes that VASP finds in r²SCAN, since our DFT code can't add it with our PAW files that hold 4f electrons in the core."], "structure": {"cell": {"a": 4.46, "c": 16.099}, "sites": [["Tb", "2a", 0, 0, 0], ["Tb", "2b", 0, 0, 0.25], ["Zn", "4f", "1/3", "2/3", 0.161], ["Sn", "4f", "1/3", "2/3", 0.6146]], "relaxed_in": "r²SCAN", "starting_structure": "a calculated one from the Materials Project", "slab": {"atoms": 12, "thickness_A": 16.1, "surface_cell": {"a": 4.46, "b": 4.46, "gamma": 120.0}}}, "values": {"mean_surface_energy_J_per_m2": 1.41, "work_function_eV": [3.1, 4.74], "mean_tensile_surface_stress_averaged_over_directions_N_per_m": -0.4, "outer_atoms_move_out_from_slab_middle_A": [{"Tb": -0.13}, {"Zn": -0.73}]}, "ground_state": {"method": "r²SCAN", "program": "our DFT code", "energy_above_hull_meV_per_atom": 0, "magnetic_order_without_4f_moments": "none"}, "notes_on_the_results": {"notes": ["Another cut of this face gives 1.28 J/m²."]}, "run_times": {"this_property": ["The learned potential PET-OMat, first guess at the structure, which DFT may not use (12 atoms): 7 s on 4 vCPUs (Intel Xeon).", "The learned potential PET-OMat, screening and relaxations of candidate slabs, 3 runs (at most 112 atoms): from 33 s (1 face) to 4.7 min (14 faces) on 16 vCPUs (AMD EPYC), summing to 6.0 min.", "Our DFT code, r²SCAN relaxation in a fixed cell, 5 runs (cell with vacuum): from 15 s (12 atoms, 81 k-points, 5 steps) to 1.8 min (36 atoms, 27 k-points, 8 steps) on 16 vCPUs (AMD EPYC), summing to 5.2 min.", "Our DFT code, r²SCAN single point, 8 runs: from 9 s (12 atoms, 845 k-points) to 76 s (48 atoms, 39 k-points, cell with vacuum) on 16 vCPUs (AMD EPYC), summing to 6.1 min.", "Our DFT code, r²SCAN single point (12 atoms, 169 k-points, cell with vacuum): 38 s on 4 vCPUs (AMD EPYC).", "Together these used 4.7 vCPU-hours.", "These runs were for 5 cuts of its faces together."]}}